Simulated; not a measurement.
{"formula": "LaYZn2Ge2", "space_group": "P6_3/mmc", "property": "plasma frequency and Fermi velocity", "method": {"name": "r²SCAN", "program": "The DFT code and BoltzTraP2 26.3.1", "known_error": "In our tests on 28 metals, its plasma frequencies missed the measured ones by 13% in the median and were mostly too high, most of all in the magnets Fe and FeSn, at 1.7 and 2.6 times the measured."}, "notes": ["BoltzTraP2 interpolated the bands from 208 irreducible k-points. The sums over the Fermi surface are at 300 K, without spin–orbit coupling. The plasma frequency is Drude's, unscreened. All electrons are taken to have one mean free path λ, which isn't calculated. Correlations that make electrons heavier are left out."], "structure": {"cell": {"a": 4.26, "c": 16.469}, "sites": [["La", "2a", 0, 0, 0], ["Y", "2b", 0, 0, 0.25], ["Zn", "4f", "1/3", "2/3", 0.1542], ["Ge", "4f", "1/3", "2/3", 0.6203]], "relaxed_in": "r²SCAN", "starting_structure": "a calculated one from the Open Quantum Materials Database"}, "values": {"plasma_frequency_eV": 2.3, "rms_fermi_velocity_1e5_m_per_s": 5.11, "resistivity_times_mean_free_path_1e-16_ohm_m2": 48.8, "lowest_plasma_frequency_eV": 1.88, "highest_plasma_frequency_eV": 2.48, "resistivity_times_mean_free_path_along_best_axis_1e-16_ohm_m2": 42.5, "resistivity_times_mean_free_path_along_worst_axis_1e-16_ohm_m2": 69.4}, "ground_state": {"method": "r²SCAN", "program": "dft", "energy_above_hull_meV_per_atom": 0, "magnetic_order": "none"}, "notes_on_the_results": {"notes": ["The plasma frequency is 2.48 eV in the ab plane and 1.88 along c, with a root mean square of 2.30. On their own k-mesh, these sums have 0.17 states per eV and atom at the Fermi level.", "The resistivity times λ is 42.5 × 10⁻¹⁶ Ω m² in the ab plane and 69.4 along c, with a harmonic mean of 48.8."]}, "run_times": {"this_property": ["r²SCAN single point with band energies (12 atoms, 243 k-points, bands at 32 k-points): 20 s on 4 vCPUs (AMD EPYC).", "r²SCAN single point with band energies, 4 runs (12 atoms, 243 k-points): from 11 s (bands at 208 k-points) to 19 s (bands at 320 k-points) on 16 vCPUs (AMD EPYC), summing to 57 s.", "BoltzTraP2, band interpolation and Boltzmann transport, 3 runs (12 atoms): from 3 s (6 bands, 32 irreducible k-points) to 4 s (8 bands, 208 irreducible k-points) on 4 vCPUs (Intel Xeon), summing to 10 s.", "Together these used 17 vCPU-minutes."]}}